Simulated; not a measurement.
{"formula": "C12H10Hg", "space_group": "P2_1/c", "property": "spin–orbit splittings at the band edges", "method": {"name": "r²SCAN with spin–orbit coupling", "program": "dft", "known_error": "In our tests on 11 semiconductors with no atom heavier than tellurium, r²SCAN's split-off energies were typically 5% under the measured ones (in Carrier and Wei, arXiv:cond-mat/0403409), while its gaps are usually too narrow, and its spin splittings have had only one test against measurement (Sakano et al., arXiv:1205.3005)."}, "notes": ["The bands, and so the gap, were made self-consistent with spin–orbit coupling, with no atom moved.", "The crystal has an inversion, which with time reversal keeps every level twofold, so no band's spins are split.", "Coordinates of k are in the reciprocal axes of the conventional cell.", "The remaining notes are on the crystal's structure and ground state.", "In a crystal of molecules, the gap in r²SCAN+rVV10 was typically 35 to 45% narrower than by G₀W₀ in our tests."], "structure": {"cell": {"a": 5.592, "b": 7.871, "c": 11.325, "beta": 114.17}, "sites": [["Hg", "2a", 0, 0, 0], ["C", "4e", 0.1387, 0.2238, 0.2981], ["C", "4e", 0.2196, 0.1596, 0.7297], ["C", "4e", 0.3093, 0.181, 0.4237], ["C", "4e", 0.3599, 0.6254, 0.5864], ["C", "4e", 0.4439, 0.744, 0.5195], ["C", "4e", 0.4672, 0.0855, 0.7866], ["H", "4e", 0.0544, 0.6665, 0.2448], ["H", "4e", 0.0883, 0.1249, 0.6317], ["H", "4e", 0.251, 0.0889, 0.4781], ["H", "4e", 0.3199, 0.7217, 0.9203], ["H", "4e", 0.4767, 0.0064, 0.2689]], "relaxed_in": "r²SCAN+rVV10", "starting_structure": "a measured one from the Crystallography Open Database"}, "values": {"r²SCAN_gap_without_the_coupling_eV": 4.02, "r²SCAN_gap_with_the_coupling_eV": 3.97, "valence_top_at": "zone-boundary point k = (0.5, 0, 0)", "conduction_bottom_at": "Γ", "valence_spin_splitting_meV": 0, "valence_spin_splitting_coefficient_α_eV_Å": 0, "conduction_spin_splitting_meV": 0, "conduction_spin_splitting_coefficient_α_eV_Å": 0}, "ground_state": {"method": "r²SCAN+rVV10", "program": "dft", "energy_above_hull_meV_per_atom": 218, "magnetic_order": "none"}, "notes_on_the_results": {"notes": ["Without the coupling, neither edge is a threefold level that lies clear of the other bands, so no split-off energy is given.", "The remaining notes are on the crystal's structure and ground state.", "Its volume ends 5% smaller than in the measured structure from which it began. The calculation leaves out thermal and zero-point expansion."]}, "run_times": {"this_property": ["r²SCAN single point, 2 runs (46 atoms): 8 s (24 k-points) and 34 s (90 k-points) on 16 vCPUs (Intel Xeon).", "r²SCAN single point with band energies, 2 runs (46 atoms, 24 k-points): 9 s (bands at 36 k-points) and 25 s (bands at 63 k-points) on 16 vCPUs.", "r²SCAN+SOC single point with band energies (46 atoms, 24 k-points, with a search for the band edges over many further k-points): 16 s on 16 vCPUs (AMD EPYC).", "Together these used 25 vCPU-minutes."]}}